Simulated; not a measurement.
{"formula": "NaMgP", "space_group": "P4/nmm", "property": "relaxed structure and formation energy", "method": {"name": "r²SCAN", "program": "dft", "known_error": "On compounds other than oxides and halides in our tests, it missed measured formation enthalpies by 0.06 eV per atom and volumes by 1.6% on average. Its competing phases and elements may have used any of our builds. Put on one zero, their energies agreed within 0.13 meV per atom in nine of ten, but about one magnetic run in fifty ended in another state."}, "notes": ["A learned potential took the relaxation's first steps, and DFT finished it. No distortion of lower symmetry was looked for, except any that an order of spins or orbitals brings, so the crystal may be unstable against one.", "The hull is built from a list of measured and predicted phases of these elements, in the same method. Most of those were relaxed by a learned potential and then loosely by DFT, which in a few left the potential's cell as it was.", "The formation energy is relative to bcc Na, hcp Mg and black P (measured enthalpies usually start from red P or else from white P, which lies higher).", "The gap in r²SCAN is typically 20 to 30% too narrow, by our tests."], "values": {"formation_energy_eV_per_atom": -0.767, "energy_above_hull_meV_per_atom": 5, "cohesive_energy_eV_per_atom": 2.82, "band_gap_eV": 2.3, "gap_is_direct": true, "least_direct_gap_eV": 2.3, "density_g_per_cm3": 2.04, "volume_Å3_per_atom": 21.28, "magnetic_order": "none", "dimensions_of_bonding": 3, "is_polar": false, "nearest_neighbours_Å": {"Mg–P": 2.59, "Na–P": 2.89}, "neighbours": {"Na": "5 P (1 at 2.89 and 4 at 3.24 Å) [NaP₅ square pyramid]", "Mg": "4 P at 2.59 Å [MgP₄ tetrahedron]", "P": "4 Mg at 2.59 Å and 5 Na (1 at 2.89 and 4 at 3.24 Å)"}, "shortest_distances_of_other_pairs_Å": {"Mg–Mg": 3.04, "Na–Mg": 3.34, "Na–Na": 3.53}, "lowest_mixture_of_other_formulas": [{"formula": "Mg3P2", "space_group": "Ia-3", "share_of_atoms": 0.556, "formation_energy_eV_per_atom": -0.824, "structure_is_from": "the Materials Project"}, {"formula": "Na3P", "space_group": "P6_3/mmc", "share_of_atoms": 0.444, "formation_energy_eV_per_atom": -0.469, "structure_is_from": "the Materials Project"}], "energy_above_that_mixture_meV_per_atom": -100}, "structure": {"origin_choice": 2, "cell": {"a": 4.302, "c": 6.897}, "sites": [["Na", "2c", 0.25, 0.25, 0.3705], ["Mg", "2a", 0.75, 0.25, 0], ["P", "2c", 0.25, 0.25, 0.7898]], "relaxed_in": "r²SCAN", "before_relaxation": {"source": "a calculated one, made by putting other elements into a structure from the Materials Project or the Crystallography Open Database and relaxing it with the learned potential PET-OMat", "space_group": "P4/nmm", "origin_choice": 2, "cell": {"a": 4.326, "c": 6.914}, "sites": [["Na", "2c", 0.25, 0.25, 0.3701], ["Mg", "2a", 0.75, 0.25, 0], ["P", "2c", 0.25, 0.25, 0.7892]]}}, "notes_on_the_results": {"notes": ["Through its 5 P, Na shares edges with 8 Na and 4 Mg, and corners with 4 Na (Na–P–Na 140°) and 12 Mg. Through its 4 P, Mg shares edges with 4 Na and 4 Mg, and corners with 12 Na and 4 Mg (Mg–P–Mg 112°).", "The crystal lies 5 meV per atom above another structure of this formula, one from our own calculations in space group P4/nmm too but with its atoms arranged differently. That structure has a formation energy of −0.772 eV per atom and 21.7 Å³ per atom, and is listed with 6 atoms in its primitive cell. On its own mesh of k-points, that structure's gap is 2.4 eV in r²SCAN.", "The relaxed crystal is itself among the listed phases, one built by analogy with a form of NaMgAs.", "No moments survive from a start with parallel spins.", "The band gap is direct, at Γ."]}, "run_times": {"relaxation_and_ground_state": ["r²SCAN single point, 2 runs (6 atoms): 6 s (64 k-points, spin-polarised) and 7 s (294 k-points) on 4 vCPUs (Intel Xeon).", "r²SCAN relaxation (6 atoms, 64 k-points, 5 steps): 9 s on 4 vCPUs (Intel Xeon).", "r²SCAN single point with band energies, 3 runs (6 atoms, 64 k-points): from 5 s (bands at 10 k-points) to 12 s (bands at 25 k-points) on 4 vCPUs (Intel Xeon), summing to 25 s.", "Together these used 3.1 vCPU-minutes."]}}